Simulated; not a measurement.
{"material": "amorphous SiO₂/largely crystalline HfO₂ with an oxide layer of 75% P and 25% Pr", "family": "dipole layers between amorphous silica and largely crystalline hafnia", "design": {"dopant": "P", "codopant": "Pr", "share": 25}, "added_cations_1e14_per_cm2": {"P": 5.44, "Pr": 1.81}, "method": "Learned potentials made this structure. NEP89 quenched the two films, and PET-MAD relaxed them, and then, with every mass set to 25 u, melted the middle of the stack at 5000 K, held it at 3200 K for 4.5 ps, cooled it to 1400 K in 9 ps and then to 100 K, and relaxed it. r²SCAN in our DFT code at 500 eV (PAW, Γ point, dipole correction) then relaxed it for up to 12 steps, towards 0.12 eV/Å. Atoms tagged 0 stayed where the potentials put them, and those tagged 2 moved as one body. The undoped stacks' and crystalline oxides' values were calculated beforehand in our DFT code, with the same PAW files. A threshold shift is the vacuum step of a blank, which is the same stack with a layer of HfO₂, less this stack's. The learned potential is poor for open 4f shells, so it melted La in place of Pr, and only the DFT relaxation tells the two apart. There Pr is trivalent, with its 4f electrons held in the core, so their levels are left out of the gap. In trials with P alone, no chain of bonds joined the silica to the hafnia in 3 of 16 cells. The shift of such a cell is that of two separate faces with the oxide between them, and not of a bonded gate stack.", "check_against_measurements": "This method missed its check: for six elements, differences between mean shifts were 0.32 V off, where 0.25 was allowed and predicting no change gives 0.44. That supports a large change's direction, and not its size. The other quantities are unchecked. No measured shift was compared for P. No measured shift was compared for Pr.", "limits": "There is no silicon channel, gate metal or fixed charge, and the layer was put at the interface by hand. The potentials have no explicit long-range electrostatics. PET-MAD's energies favour large dipoles more than r²SCAN's do, so it probably exaggerates differences between layers. The slab's free faces can set its gap. The melt's height is fixed by an assumed volume for each oxide, which the added thickness mostly repeats.", "note": "This is one small glass. Its step scatters from glass to glass by 0.6 to 1.2 V, depending on the layer, so only the mean of many is a prediction. A state's shares are as our DFT code divides it among the atoms, and another division would give other shares.", "caution": "Some of these results are doubtful; see the notes after them.", "zero_of_the_shifts": "The blank only adds HfO₂ to HfO₂, which should shift nothing, yet its vacuum step lies 0.26 ± 0.05 V from that of the stack with no layer, for an unknown cause. So the zero of these shifts is unsure by about that much, and those from the blank were mostly more negative than the measured ones.", "threshold_shift_of_all_cells_V": {"mean": -0.481, "standard_error": 0.098, "cells": 127, "mean_from_the_stack_with_no_layer": -0.208}, "r2SCAN": {"vacuum_step_hafnia_less_silica_eV": -1.083, "slab_gap_eV": 3.713, "highest_filled_state_shares": {"O": 0.96, "Si": 0.0, "Hf": 0.04, "Pr": 0.0, "P": 0.0}, "lowest_empty_state_shares": {"O": 0.47, "Si": 0.0, "Hf": 0.35, "Pr": 0.17, "P": 0.01}, "threshold_shift_V": -0.775, "largest_force_left_eV_per_angstrom": 0.069, "dopants": {"P": {"effective_coordination_number": 3.84, "oxygen_bond_angstrom": 1.535, "share_of_its_oxygens_on_Si": 0.18, "share_of_its_oxygens_on_Hf": 0.5}, "Pr": {"effective_coordination_number": 5.6, "oxygen_bond_angstrom": 2.404, "share_of_its_oxygens_on_Si": 0.17, "share_of_its_oxygens_on_Hf": 0.5}}, "Si_O_Si_bridges": 45, "oxygens_on_one_Si": 6, "O_O_bonds": 0}, "structure_from_the_learned_potentials": {"cell_angstrom": [10.5, 10.5, 30.0], "elements": "O O Si O Si O O O O O Si Si O O O O O O O Si O O Si O O O O O Si O O O O Si O Si O Si O O Si O O O Si O O O Si O Si Si Si Si Si O O O O O O O O O Si Si Si Si O Si O Si Hf O O O Hf Hf O O O O O O Hf Hf O O O O O O O O O O O O O O O Hf Hf O O Hf Hf O O Hf Hf O O O Hf O O Hf Hf Hf O Hf O O O O O Hf O O Hf Hf O Hf O O O O Hf Hf O O Hf Hf O O O O O O O Pr O O P O P O P O O O O P O P O O Pr P", "tags": "00010011011110000011101100110101000001010110010010111111110011111000000011221221212122212111122122222211211112222122112211212112221121111212111211111111111111111111111111", "positions_angstrom": [[3.497, 2.172, 6.165], [4.709, 10.22, 8.492], [0.591, 2.062, 8.526], [7.444, 2.585, 9.151], [2.102, 1.363, 6.175], [1.678, 7.81, 5.067], [0.806, 2.01, 10.148], [4.212, 5.196, 12.241], [9.574, 1.588, 8.183], [8.599, 0.681, 10.472], [6.817, 3.974, 9.634], [8.906, 5.458, 11.578], [5.45, 3.726, 10.466], [1.025, 2.388, 5.509], [9.637, 4.157, 6.258], [4.038, 8.484, 5.719], [7.383, 0.137, 8.134], [5.687, 0.768, 6.325], [4.555, 7.403, 10.891], [4.052, 4.415, 10.845], [9.901, 6.072, 10.401], [10.448, 8.305, 8.8], [4.584, 0.995, 9.436], [7.784, 4.678, 10.707], [1.365, 6.654, 7.447], [8.922, 6.267, 7.878], [8.188, 7.972, 9.975], [2.302, 7.759, 9.716], [2.509, 8.99, 5.825], [8.956, 9.428, 12.236], [2.26, 10.498, 5.3], [3.11, 0.922, 10.037], [4.19, 7.248, 8.095], [8.236, 1.189, 9.002], [9.948, 6.637, 5.532], [6.011, 10.142, 7.466], [7.526, 5.428, 5.838], [3.706, 6.969, 9.589], [5.747, 3.474, 6.239], [6.494, 8.978, 11.725], [4.978, 2.168, 6.779], [8.226, 6.796, 12.277], [9.496, 4.36, 12.686], [4.911, 2.234, 8.422], [9.001, 5.64, 6.386], [5.192, 7.3, 13.52], [5.216, 6.1, 6.199], [1.629, 1.094, 7.723], [9.873, 3.011, 13.595], [0.963, 3.523, 7.886], [4.22, 6.812, 12.391], [9.37, 7.121, 9.22], [5.905, 10.459, 12.008], [2.229, 1.93, 10.902], [7.981, 8.268, 11.583], [3.553, 5.367, 9.647], [1.141, 1.924, 18.566], [0.794, 2.955, 14.305], [6.573, 4.87, 8.292], [2.074, 9.091, 7.377], [7.114, 0.774, 12.716], [5.597, 0.815, 10.672], [9.586, 1.64, 12.737], [9.634, 2.11, 17.189], [8.618, 0.524, 12.083], [6.244, 4.941, 6.685], [4.938, 7.596, 6.727], [1.471, 7.997, 8.373], [6.199, 8.6, 6.999], [1.042, 6.544, 5.848], [1.518, 5.007, 5.564], [0.704, 3.779, 6.284], [9.82, 9.722, 20.743], [4.378, 3.234, 16.808], [6.393, 6.547, 23.118], [9.893, 4.024, 22.928], [9.285, 8.085, 18.279], [8.143, 5.431, 23.41], [8.138, 9.31, 24.864], [8.076, 0.128, 21.356], [6.393, 4.022, 22.926], [8.06, 5.46, 21.312], [2.892, 6.546, 23.12], [0.507, 4.401, 16.66], [4.642, 5.432, 23.41], [1.141, 0.184, 23.396], [8.146, 6.872, 24.93], [8.16, 9.141, 19.492], [9.892, 1.303, 23.11], [2.683, 6.939, 20.29], [8.162, 6.38, 19.019], [7.151, 7.914, 17.087], [4.71, 5.409, 21.218], [4.64, 9.311, 24.868], [4.642, 6.871, 24.933], [2.834, 4.747, 18.713], [6.39, 9.275, 22.914], [4.64, 4.058, 24.879], [9.892, 6.549, 23.108], [4.64, 1.616, 24.925], [9.893, 9.278, 22.912], [6.393, 8.021, 24.501], [6.414, 6.191, 20.468], [4.53, 10.427, 21.113], [2.892, 9.272, 22.914], [9.84, 5.648, 20.401], [2.648, 0.853, 19.797], [3.039, 9.255, 19.41], [8.762, 2.834, 14.888], [1.141, 5.432, 23.409], [9.893, 8.019, 24.495], [1.143, 4.058, 24.881], [1.142, 1.615, 24.927], [1.07, 5.128, 21.253], [2.892, 8.021, 24.501], [2.891, 1.298, 23.109], [3.523, 0.949, 17.942], [5.362, 1.589, 17.661], [9.892, 2.765, 24.508], [6.392, 2.764, 24.506], [2.071, 9.605, 12.963], [2.123, 7.611, 18.499], [8.141, 4.057, 24.882], [5.743, 5.776, 16.111], [2.89, 4.022, 22.925], [5.666, 8.076, 20.432], [1.454, 6.746, 16.594], [4.64, 0.182, 23.394], [1.137, 6.87, 24.93], [6.392, 1.299, 23.112], [7.389, 5.842, 17.193], [2.907, 4.531, 20.689], [8.142, 1.616, 24.929], [3.735, 8.452, 21.061], [0.531, 8.944, 18.502], [9.828, 3.58, 19.351], [9.971, 7.664, 20.496], [1.141, 9.31, 24.867], [4.356, 5.144, 17.529], [8.142, 0.185, 23.395], [6.029, 1.546, 19.452], [1.166, 0.068, 21.097], [6.493, 10.22, 20.206], [2.892, 2.764, 24.504], [6.591, 9.757, 15.472], [9.413, 6.463, 16.62], [3.123, 2.587, 20.488], [8.109, 4.036, 16.961], [4.465, 10.442, 12.867], [3.842, 7.128, 17.547], [7.171, 1.816, 16.54], [4.896, 8.026, 15.552], [0.462, 7.813, 13.831], [2.341, 1.395, 12.439], [10.129, 2.207, 18.801], [6.279, 10.091, 17.892], [0.315, 5.838, 16.99], [2.646, 7.2, 12.724], [2.992, 0.303, 13.316], [2.738, 8.368, 14.952], [5.959, 5.239, 18.701], [2.867, 3.366, 11.01], [0.307, 6.177, 18.569], [7.245, 9.478, 16.795], [9.528, 1.028, 19.491], [8.393, 2.675, 16.366], [8.731, 9.714, 16.97], [3.01, 0.765, 14.739], [1.994, 2.483, 16.224], [1.875, 8.134, 13.725]]}, "structure_after_r2SCAN": {"cell_angstrom": [10.5, 10.5, 30.0], "elements": "O O Si O Si O O O O O Si Si O O O O O O O Si O O Si O O O O O Si O O O O Si O Si O Si O O Si O O O Si O O O Si O Si Si Si Si Si O O O O O O O O O Si Si Si Si O Si O Si Hf O O O Hf Hf O O O O O O Hf Hf O O O O O O O O O O O O O O O Hf Hf O O Hf Hf O O Hf Hf O O O Hf O O Hf Hf Hf O Hf O O O O O Hf O O Hf Hf O Hf O O O O Hf Hf O O Hf Hf O O O O O O O Pr O O P O P O P O O O O P O P O O Pr P", "tags": "00010011011110000011101100110101000001010110010010111111110011111000000011221221212122212111122122222211211112222122112211212112221121111212111211111111111111111111111111", "positions_angstrom": [[3.497, 2.172, 6.165], [4.709, 10.22, 8.492], [0.591, 2.062, 8.526], [7.451, 2.587, 9.174], [2.102, 1.363, 6.175], [1.678, 7.81, 5.067], [0.816, 2.047, 10.145], [4.287, 5.249, 12.24], [9.574, 1.588, 8.183], [8.616, 0.662, 10.457], [6.813, 3.977, 9.634], [8.902, 5.495, 11.544], [5.443, 3.723, 10.463], [1.025, 2.388, 5.509], [9.637, 4.157, 6.258], [4.038, 8.484, 5.719], [7.383, 0.137, 8.134], [5.687, 0.768, 6.325], [4.598, 7.444, 10.852], [4.071, 4.448, 10.862], [9.905, 6.092, 10.376], [10.448, 8.305, 8.8], [4.591, 1.0, 9.433], [7.763, 4.724, 10.691], [1.365, 6.654, 7.447], [8.922, 6.267, 7.878], [8.189, 7.996, 9.962], [2.305, 7.773, 9.714], [2.509, 8.99, 5.825], [8.97, 9.45, 12.24], [2.26, 10.498, 5.3], [3.123, 0.978, 10.042], [4.19, 7.248, 8.095], [8.236, 1.189, 9.002], [9.948, 6.637, 5.532], [6.011, 10.142, 7.466], [7.526, 5.428, 5.838], [3.712, 6.993, 9.587], [5.747, 3.474, 6.239], [6.515, 9.025, 11.702], [4.978, 2.168, 6.779], [8.226, 6.826, 12.256], [9.524, 4.4, 12.611], [4.911, 2.234, 8.422], [9.001, 5.64, 6.386], [5.226, 7.414, 13.464], [5.216, 6.1, 6.199], [1.629, 1.094, 7.723], [9.886, 3.062, 13.522], [0.963, 3.523, 7.886], [4.271, 6.871, 12.358], [9.364, 7.137, 9.208], [5.927, 10.501, 11.999], [2.239, 1.988, 10.899], [7.994, 8.303, 11.57], [3.558, 5.396, 9.669], [1.093, 2.146, 18.432], [0.792, 3.006, 14.237], [6.573, 4.87, 8.292], [2.074, 9.091, 7.377], [7.137, 0.823, 12.693], [5.616, 0.836, 10.656], [9.608, 1.671, 12.692], [9.582, 2.319, 17.06], [8.637, 0.545, 12.069], [6.244, 4.941, 6.685], [4.938, 7.596, 6.727], [1.471, 7.997, 8.373], [6.199, 8.6, 6.999], [1.042, 6.544, 5.848], [1.518, 5.007, 5.564], [0.704, 3.779, 6.284], [9.789, 9.932, 20.561], [4.283, 3.425, 16.685], [6.34, 6.787, 22.948], [9.84, 4.264, 22.758], [9.223, 8.3, 18.099], [8.09, 5.672, 23.24], [8.085, 9.551, 24.694], [8.029, 0.325, 21.184], [6.34, 4.263, 22.756], [7.993, 5.683, 21.15], [2.839, 6.786, 22.949], [0.522, 4.611, 16.522], [4.589, 5.673, 23.24], [1.088, 0.424, 23.226], [8.093, 7.112, 24.76], [8.104, 9.363, 19.298], [9.839, 1.544, 22.94], [2.597, 7.176, 20.163], [8.084, 6.608, 18.859], [7.089, 8.119, 16.903], [4.645, 5.675, 21.056], [4.587, 9.552, 24.698], [4.589, 7.111, 24.763], [2.77, 5.024, 18.576], [6.336, 9.515, 22.744], [4.588, 4.298, 24.709], [9.84, 6.789, 22.938], [4.587, 1.856, 24.754], [9.84, 9.518, 22.742], [6.34, 8.262, 24.33], [6.363, 6.406, 20.298], [4.443, 10.655, 20.946], [2.839, 9.513, 22.744], [9.779, 5.861, 20.259], [2.642, 1.064, 19.691], [2.991, 9.459, 19.255], [8.723, 2.959, 14.76], [1.088, 5.672, 23.239], [9.84, 8.26, 24.325], [1.09, 4.298, 24.711], [1.089, 1.856, 24.756], [1.017, 5.362, 21.094], [2.839, 8.261, 24.331], [2.838, 1.539, 22.938], [3.465, 1.137, 17.8], [5.308, 1.781, 17.523], [9.839, 3.005, 24.338], [6.339, 3.005, 24.336], [2.11, 9.652, 12.858], [2.059, 7.825, 18.368], [8.088, 4.298, 24.712], [5.672, 5.989, 15.975], [2.837, 4.262, 22.755], [5.615, 8.296, 20.259], [1.348, 7.01, 16.477], [4.587, 0.423, 23.224], [1.084, 7.111, 24.76], [6.339, 1.539, 22.942], [7.325, 6.038, 17.045], [2.853, 4.767, 20.543], [8.089, 1.856, 24.758], [3.688, 8.66, 20.908], [0.446, 9.18, 18.409], [9.764, 3.793, 19.202], [9.888, 7.875, 20.34], [1.088, 9.551, 24.696], [4.29, 5.352, 17.375], [8.089, 0.426, 23.225], [5.979, 1.735, 19.301], [1.123, 0.307, 20.941], [6.455, 10.408, 20.058], [2.839, 3.005, 24.334], [6.502, 9.961, 15.304], [9.347, 6.625, 16.48], [3.121, 2.836, 20.291], [8.034, 4.229, 16.782], [4.486, 10.502, 12.859], [3.784, 7.34, 17.415], [7.122, 1.992, 16.417], [4.866, 8.215, 15.47], [0.472, 7.851, 13.678], [2.356, 1.452, 12.432], [10.079, 2.422, 18.656], [6.197, 10.273, 17.718], [0.263, 6.034, 16.86], [2.685, 7.231, 12.655], [3.004, 0.348, 13.287], [2.712, 8.435, 14.853], [5.89, 5.435, 18.548], [2.864, 3.426, 11.048], [0.236, 6.375, 18.438], [7.175, 9.686, 16.618], [9.478, 1.242, 19.342], [8.34, 2.855, 16.231], [8.659, 9.928, 16.774], [3.005, 0.794, 14.716], [1.995, 2.594, 16.165], [1.885, 8.184, 13.61]]}, "notes_on_the_results": {"known_limit": "Where our DFT code holds a lanthanide's 4f shell in the core, it uses pslibrary's PAW files with an added f projector. That projector was set by agreement with VASP, so a repeat in VASP isn't wholly independent. "}, "run_times": ["melt and quench of 2 cells with the learned potential PET-MAD, 64 runs (170 atoms): 2,153 to 7,219 s each on 4 vCPUs (AMD EPYC, Intel Xeon).", "r²SCAN relaxation in our DFT code, 128 runs (170 atoms): 154 to 1,458 s each on 16 vCPUs (AMD EPYC, Intel Xeon).", "HSE06 single point in our DFT code, 4 runs (170 atoms): 589 to 889 s each on 16 vCPUs (AMD EPYC, Intel Xeon)."]}